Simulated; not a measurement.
{"formula": "Mg2VN3", "space_group": "Cmc2_1", "property": "dielectric response", "method": {"name": "r²SCAN perturbation theory, at 0 K", "program": "dft", "known_error": "In our tests against measurements, in r²SCAN, electronic permittivities over 5, in transition metals' compounds, were typically 16% too high (12 crystals), and static ones under 20 in those compounds were 13% off (10, mostly measured at room temperature)."}, "notes": ["The indices and the reflectance, at normal incidence, hold well below the gap and above the vibrations, and the polarisability is by Clausius and Mossotti's relation. A single permittivity is a mean over directions, and the single index and the reflectance follow from the mean electronic permittivity. The principal indices are listed lowest first, and the birefringence is their spread.", "Tensors have x along a and y in the plane of a and b, and a Born tensor is that of the atom at its site's listed position, with a row for each direction of the field. An element's sites are numbered in the structure's order.", "The listed frequencies are harmonic, at Γ and transverse, with each degenerate set given once. Stability away from Γ wasn't calculated.", "The static permittivity is for a cell that keeps its shape, so it leaves out any part from a piezoelectric strain.", "The remaining notes are on the crystal's structure and ground state.", "The gap in r²SCAN is typically 20 to 30% too narrow, by our tests."], "caution": "Some of these results are doubtful; see the notes after them.", "values": {"static_permittivity": 11.9, "electronic_permittivity": 5.69, "ionic_permittivity": 6.19, "refractive_index": 2.39, "principal_refractive_indices": [2.338, 2.369, 2.447], "birefringence": 0.109, "reflectance_below_the_gap": 0.167, "electronic_polarisability_Å3_per_formula_unit": 10.5, "static_permittivity_tensor": [[10.8, 0, 0], [0, 10.4, 0], [0, 0, 14.4]], "electronic_permittivity_tensor": [[5.61, 0, 0], [0, 5.47, 0], [0, 0, 5.99]], "born_charges_e": [{"site": "Mg", "mean": 2.14, "tensor": [[2.22, 0.49, 0.19], [-0.36, 2.09, -0.17], [-0.17, 0.13, 2.11]]}, {"site": "V", "mean": 3.7, "tensor": [[3.56, 0, 0], [0, 3.42, -1.11], [0, 0.99, 4.13]]}, {"site": "N1", "mean": -2.82, "tensor": [[-0.89, 0, 0], [0, -3.04, 1.27], [0, 1.45, -4.53]]}, {"site": "N2", "mean": -2.58, "tensor": [[-3.55, 0.93, -0.54], [1.43, -2.28, 0.46], [-0.32, 0.1, -1.91]]}], "infrared_active_frequencies_cm-1": [205, 261, 274, 285, 295, 333, 351, 356, 369, 382, 388, 437, 442, 465, 499, 543, 549, 565, 584, 627, 651, 690, 767, 855, 871], "permittivity_that_each_adds": [0.0, 0.0, 0.72, 0.09, 0.0, 0.21, 0.31, 0.15, 0.18, 0.1, 0.19, 0.41, 0.73, 0.05, 0.02, 0.14, 0.09, 0.01, 0.24, 0.83, 0.02, 0.92, 0.74, 0.01, 0.02], "other_optical_frequencies_cm-1": [202, 262, 276, 339, 428, 471, 525, 767], "highest_polar_longitudinal_frequency_cm-1": 928}, "structure": {"cell": {"a": 9.849, "b": 5.788, "c": 5.05}, "sites": [["Mg", "8b", 0.1648, 0.1661, 0], ["V", "4a", 0, 0.3361, 0.4943], ["N", "4a", 0, 0.3641, 0.1296], ["N", "8b", 0.1484, 0.1839, 0.5824]], "relaxed_in": "r²SCAN", "starting_structure": "a calculated one from the Materials Project"}, "ground_state": {"method": "r²SCAN", "program": "dft", "energy_above_hull_meV_per_atom": 0, "magnetic_order": "none"}, "notes_on_the_results": {"notes": ["The k-mesh may be coarse for the vibrations. It wasn't refined further, since a small error in their forces would change the static permittivity by under 4%.", "Of the 6.19 that the ions add to the mean permittivity, 0.92 comes from the vibration at 690 cm⁻¹ (kinetic energy 74% N and 26% V), 0.83 from that at 627 cm⁻¹ (88% N and 12% V) and 0.74 from that at 767 cm⁻¹ (73% N and 27% V). The lowest vibration that adds 0.1 or more is at 274 cm⁻¹ (58% Mg and 34% V), and adds 0.72. The polar vibrations' mean frequency, weighted by what each adds and taken over inverse squares, is 435 cm⁻¹.", "The lowest optical vibration's kinetic energy is 49% Mg, 30% N and 21% V, and the highest one's 89% N and 11% V."]}, "run_times": {"this_property": ["r²SCAN DFPT Γ-point phonons, permittivity and Born charges with their ground state (12 atoms, 96 k-points, further k-points of its own for the field's response): 87 s on 4 vCPUs (Intel Xeon Platinum 8175M)."]}}